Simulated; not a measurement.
{"formula": "La2IrPdAs2O2", "space_group": "P-4m2", "property": "Bader charges", "method": {"name": "r²SCAN, with Bader's analysis of the density", "program": "our DFT code", "known_error": "In our tests on over 100 crystals, our DFT code's and VASP's mean charges of an element differed by 0.01 e in the median, and by about 0.3 e at most, in perchlorates, where our DFT code's match a calculation with all the electrons."}, "notes": ["A Bader charge is not an oxidation state: in a salt it's usually smaller, and in an alloy it also counts how the atoms share the space.", "Our own script averages the atoms' charges, and gives any maximum of the density on a bond between two like atoms of a non-metal or metalloid to those atoms.", "Electrons between the atoms, as in an electride, count as an atom's unless the density has a maximum there.", "The values leave out spin–orbit coupling."], "values": {"mean_charges_e": {"La": 2.01, "Ir": -0.54, "Pd": -0.22, "As": -0.27, "O": -1.36}, "mean_basin_volumes_Å3": {"La": 19.6, "Ir": 21.4, "Pd": 17.9, "As": 21.3, "O": 13.6}}, "structure": {"cell": {"a": 4.193, "c": 8.443}, "sites": [["La", "2g", 0, 0.5, 0.3618], ["Ir", "1a", 0, 0, 0], ["Pd", "1b", 0.5, 0.5, 0], ["As", "2g", 0, 0.5, 0.8451], ["O", "1c", 0.5, 0.5, 0.5], ["O", "1d", 0, 0, 0.5]], "relaxed_in": "r²SCAN", "starting_structure": "a calculated one from the Open Quantum Materials Database"}, "ground_state": {"method": "r²SCAN", "program": "our DFT code", "energy_above_hull_meV_per_atom": 29, "magnetic_order": "none"}, "run_times": {"this_property": ["Our DFT code, r²SCAN single point with Bader charges (8 atoms, 576 k-points): 44 s on 4 vCPUs (AMD EPYC)."]}}